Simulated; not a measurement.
{"formula": "CdPdPt2O6", "space_group": "Cmmm", "property": "spin–orbit splittings at the band edges", "method": {"name": "r²SCAN with spin–orbit coupling", "program": "dft", "known_error": "In our tests on 11 semiconductors with no atom heavier than tellurium, r²SCAN's split-off energies were typically 5% under the measured ones (in Carrier and Wei, arXiv:cond-mat/0403409), while its gaps are usually too narrow, and its spin splittings have had only one test against measurement (Sakano et al., arXiv:1205.3005)."}, "notes": ["The bands, and so the gap, were made self-consistent with spin–orbit coupling, with no atom moved.", "The crystal has an inversion, which with time reversal keeps every level twofold, so no band's spins are split.", "Coordinates of k are in the reciprocal axes of the conventional cell.", "The remaining notes are on the crystal's structure and ground state.", "The gap of an oxide of Zn, Cd, In or tetravalent Sn in r²SCAN is often half the real one."], "values": {"r²SCAN_gap_without_the_coupling_eV": 0.77, "r²SCAN_gap_with_the_coupling_eV": 0.82, "valence_top_at": "Γ", "conduction_bottom_at": "near k = (0, 0.75, 0.5)", "valence_spin_splitting_meV": 0, "valence_spin_splitting_coefficient_α_eV_Å": 0, "conduction_spin_splitting_meV": 0, "conduction_spin_splitting_coefficient_α_eV_Å": 0}, "structure": {"cell": {"a": 7.217, "b": 10.22, "c": 3.168}, "sites": [["Cd", "2a", 0, 0, 0], ["Pd", "2b", 0.5, 0, 0], ["Pt", "4f", 0.25, 0.25, 0.5], ["O", "4j", 0, 0.1628, 0.5], ["O", "8p", 0.2065, 0.37, 0]], "relaxed_in": "r²SCAN", "starting_structure": "a calculated one from the Open Quantum Materials Database"}, "ground_state": {"method": "r²SCAN", "program": "dft", "energy_above_hull_meV_per_atom": 0, "magnetic_order": "none"}, "notes_on_the_results": {"notes": ["Without the coupling, neither edge is a threefold level that lies clear of the other bands, so no split-off energy is given."]}, "run_times": {"this_property": ["r²SCAN+SOC single point with band energies (10 atoms, 144 k-points, with a search for the band edges over many further k-points): 13 s on 16 vCPUs (Intel Xeon)."]}}